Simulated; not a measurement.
{"series": "Core levels after adsorption of HfI4 on bare silicides and aluminides", "what_changes": "the compound", "about": "These values are gathered from the members' own records, and the series may have further members that aren't given here. A pair of members is compared in the methods that have both. The methods disagree on it if two put it in opposite orders, each by more than any stated margin, and it's otherwise too close to tell if one is within that margin. Signs are counted likewise. A percentage is null where the mean size is within the margin. Agreement between methods doesn't show that they're right.", "quantities": [{"quantity": "Hf 4f7/2 binding energy from the Fermi level, in eV", "methods_and_checks": ["Plane-wave PAW DFT in VASP 6.6.1, as the difference of total energies with and without a core hole, corrected on a surface for the hole's periodic images. Each functional takes the same structure, which r²SCAN+rVV10 in our DFT code relaxed, mostly from a learned potential's proposal. Each element's binding energies are tied to one measured line, so the functionals' agreement on their size shows little, and it's their changes between members that test them. The runs have a frozen core, and on our test molecules r²SCAN's 2p shifts of Al, Si, P and S were on average 6 to 7% larger than all-electron PySCF's, by up to 0.6 eV, and some metals' were off by as large a share or more. A small shift whose initial- and final-state parts nearly cancel can be off by a larger one. A member with unlike atoms of an element gives the sort that its note names. Unless the quantity names an element, that atom can be of another element from one member to the next, as the one that binds comes first. Outside metals each face has its own zero, its vacuum level, so a change of binding energy between faces includes that of their potentials, and spectra wouldn't show it as it stands. Members can differ in their site and coverage, and their own records have the known errors."], "members": [{"member": "bare C54-TiSi₂(001)", "note": "4f7/2 of Hf in HfI4, bonded to 4 I, and to 2 Si and 2 Ti of the surface; its sort is unchecked against measurements", "r²SCAN": 15.15, "RPBE": 15.07, "PBEsol": 15.03}, {"member": "bare CoSi₂(111), ending in a Si–Co–Si trilayer", "note": "4f7/2 of Hf in HfI4, bonded to 4 I, and to Co and 3 Si of the surface; its sort is unchecked against measurements", "r²SCAN": 15.86, "RPBE": 15.71, "PBEsol": 15.66}, {"member": "bare NiSi(010), in the setting Pnma, whose b is the shortest axis", "note": "4f7/2 of Hf in HfI4, bonded to 4 I, and to 3 Si and 4 Ni of the surface; its own record has a doubt; its sort is unchecked against measurements", "r²SCAN": 15.42, "RPBE": 15.32, "PBEsol": 15.27}, {"member": "bare RuAl(110)", "note": "4f7/2 of Hf in HfI4, bonded to 4 I, and to 2 Ru and 2 Al of the surface; its own record has a doubt; its sort is unchecked against measurements", "r²SCAN": 15.4, "RPBE": 15.32, "PBEsol": 15.28}], "agreement": {"margin": 0.1, "all methods": {"on_each_member's_sign": {"agree": 4, "disagree": 0}, "on_each_pair's_order": {"agree": 5, "disagree": 0, "too_close_to_tell": 1}}, "RPBE against r²SCAN": {"on_each_member's_sign": {"agree": 4, "disagree": 0}, "on_each_pair's_order": {"agree": 5, "disagree": 0, "too_close_to_tell": 1}, "mean_difference": -0.102, "mean_absolute_difference_as_percent_of_the_mean_size": 0.7, "mean_absolute_difference_in_changes_between_members_as_percent_of_their_mean_size": 10.7}, "PBEsol against r²SCAN": {"on_each_member's_sign": {"agree": 4, "disagree": 0}, "on_each_pair's_order": {"agree": 5, "disagree": 0, "too_close_to_tell": 1}, "mean_difference": -0.148, "mean_absolute_difference_as_percent_of_the_mean_size": 1.0, "mean_absolute_difference_in_changes_between_members_as_percent_of_their_mean_size": 12.6}}}, {"quantity": "shift from free HfI4's Hf bonded to 4 I, in eV", "methods_and_checks": ["Plane-wave PAW DFT in VASP 6.6.1, as the difference of total energies with and without a core hole, corrected on a surface for the hole's periodic images. Each functional takes the same structure, which r²SCAN+rVV10 in our DFT code relaxed, mostly from a learned potential's proposal. Each element's binding energies are tied to one measured line, so the functionals' agreement on their size shows little, and it's their changes between members that test them. The runs have a frozen core, and on our test molecules r²SCAN's 2p shifts of Al, Si, P and S were on average 6 to 7% larger than all-electron PySCF's, by up to 0.6 eV, and some metals' were off by as large a share or more. A small shift whose initial- and final-state parts nearly cancel can be off by a larger one. A member with unlike atoms of an element gives the sort that its note names. Unless the quantity names an element, that atom can be of another element from one member to the next, as the one that binds comes first. Outside metals each face has its own zero, its vacuum level, so a change of binding energy between faces includes that of their potentials, and spectra wouldn't show it as it stands. Members can differ in their site and coverage, and their own records have the known errors."], "members": [{"member": "bare C54-TiSi₂(001)", "note": "4f7/2 of Hf in HfI4, bonded to 4 I, and to 2 Si and 2 Ti of the surface; counted from free HfI4's Hf bonded to 4 I; its sort is unchecked against measurements", "r²SCAN": -4.38, "RPBE": -4.19, "PBEsol": -4.08}, {"member": "bare CoSi₂(111), ending in a Si–Co–Si trilayer", "note": "4f7/2 of Hf in HfI4, bonded to 4 I, and to Co and 3 Si of the surface; counted from free HfI4's Hf bonded to 4 I; its sort is unchecked against measurements", "r²SCAN": -2.14, "RPBE": -2.15, "PBEsol": -2.1}, {"member": "bare NiSi(010), in the setting Pnma, whose b is the shortest axis", "note": "4f7/2 of Hf in HfI4, bonded to 4 I, and to 3 Si and 4 Ni of the surface; counted from free HfI4's Hf bonded to 4 I; its own record has a doubt; its sort is unchecked against measurements", "r²SCAN": -3.16, "RPBE": -3.06, "PBEsol": -2.95}, {"member": "bare RuAl(110)", "note": "4f7/2 of Hf in HfI4, bonded to 4 I, and to 2 Ru and 2 Al of the surface; counted from free HfI4's Hf bonded to 4 I; its own record has a doubt; its sort is unchecked against measurements", "r²SCAN": -3.15, "RPBE": -3.02, "PBEsol": -2.88}], "agreement": {"margin": 0.1, "all methods": {"on_each_member's_sign": {"agree": 4, "disagree": 0}, "on_each_pair's_order": {"agree": 5, "disagree": 0, "too_close_to_tell": 1}}, "RPBE against r²SCAN": {"on_each_member's_sign": {"agree": 4, "disagree": 0}, "on_each_pair's_order": {"agree": 5, "disagree": 0, "too_close_to_tell": 1}, "mean_difference": 0.102, "mean_absolute_difference_as_percent_of_the_mean_size": 3.4, "mean_absolute_difference_in_changes_between_members_as_percent_of_their_mean_size": 9.4}, "PBEsol against r²SCAN": {"on_each_member's_sign": {"agree": 4, "disagree": 0}, "on_each_pair's_order": {"agree": 5, "disagree": 0, "too_close_to_tell": 1}, "mean_difference": 0.205, "mean_absolute_difference_as_percent_of_the_mean_size": 6.4, "mean_absolute_difference_in_changes_between_members_as_percent_of_their_mean_size": 12.5}}}, {"quantity": "I 3d5/2 binding energy from the Fermi level, in eV", "methods_and_checks": ["Plane-wave PAW DFT in VASP 6.6.1, as the difference of total energies with and without a core hole, corrected on a surface for the hole's periodic images. Each functional takes the same structure, which r²SCAN+rVV10 in our DFT code relaxed, mostly from a learned potential's proposal. Each element's binding energies are tied to one measured line, so the functionals' agreement on their size shows little, and it's their changes between members that test them. The runs have a frozen core, and on our test molecules r²SCAN's 2p shifts of Al, Si, P and S were on average 6 to 7% larger than all-electron PySCF's, by up to 0.6 eV, and some metals' were off by as large a share or more. A small shift whose initial- and final-state parts nearly cancel can be off by a larger one. A member with unlike atoms of an element gives the sort that its note names. Unless the quantity names an element, that atom can be of another element from one member to the next, as the one that binds comes first. Outside metals each face has its own zero, its vacuum level, so a change of binding energy between faces includes that of their potentials, and spectra wouldn't show it as it stands. Members can differ in their site and coverage, and their own records have the known errors."], "members": [{"member": "bare C54-TiSi₂(001)", "note": "3d5/2 of I in HfI4, bonded to Hf, and to Ti of the surface; its sort is unchecked against measurements", "r²SCAN": 619.72, "RPBE": 619.77, "PBEsol": 619.79}, {"member": "bare CoSi₂(111), ending in a Si–Co–Si trilayer", "note": "3d5/2 of I in HfI4, bonded to Hf, and to Co and Si of the surface; its sort is unchecked against measurements", "r²SCAN": 619.78, "RPBE": 619.84, "PBEsol": 619.86}, {"member": "bare NiSi(010), in the setting Pnma, whose b is the shortest axis", "note": "3d5/2 of I in HfI4, bonded to Hf, and to Si of the surface; its own record has a doubt; its sort is unchecked against measurements", "r²SCAN": 619.46, "RPBE": 619.52, "PBEsol": 619.53}, {"member": "bare RuAl(110)", "note": "3d5/2 of I in HfI4, bonded to Hf, and to Al and 2 Ru of the surface; its own record has a doubt; its sort is unchecked against measurements", "r²SCAN": 619.87, "RPBE": 619.93, "PBEsol": 619.94}], "agreement": {"margin": 0.1, "all methods": {"on_each_member's_sign": {"agree": 4, "disagree": 0}, "on_each_pair's_order": {"agree": 4, "disagree": 0, "too_close_to_tell": 2}}, "RPBE against r²SCAN": {"on_each_member's_sign": {"agree": 4, "disagree": 0}, "on_each_pair's_order": {"agree": 4, "disagree": 0, "too_close_to_tell": 2}, "mean_difference": 0.0575, "mean_absolute_difference_as_percent_of_the_mean_size": 0.0, "mean_absolute_difference_in_changes_between_members_as_percent_of_their_mean_size": 2.3}, "PBEsol against r²SCAN": {"on_each_member's_sign": {"agree": 4, "disagree": 0}, "on_each_pair's_order": {"agree": 4, "disagree": 0, "too_close_to_tell": 2}, "mean_difference": 0.0725, "mean_absolute_difference_as_percent_of_the_mean_size": 0.0, "mean_absolute_difference_in_changes_between_members_as_percent_of_their_mean_size": 2.3}}}, {"quantity": "shift from free HfI4's I bonded to Hf, in eV", "methods_and_checks": ["Plane-wave PAW DFT in VASP 6.6.1, as the difference of total energies with and without a core hole, corrected on a surface for the hole's periodic images. Each functional takes the same structure, which r²SCAN+rVV10 in our DFT code relaxed, mostly from a learned potential's proposal. Each element's binding energies are tied to one measured line, so the functionals' agreement on their size shows little, and it's their changes between members that test them. The runs have a frozen core, and on our test molecules r²SCAN's 2p shifts of Al, Si, P and S were on average 6 to 7% larger than all-electron PySCF's, by up to 0.6 eV, and some metals' were off by as large a share or more. A small shift whose initial- and final-state parts nearly cancel can be off by a larger one. A member with unlike atoms of an element gives the sort that its note names. Unless the quantity names an element, that atom can be of another element from one member to the next, as the one that binds comes first. Outside metals each face has its own zero, its vacuum level, so a change of binding energy between faces includes that of their potentials, and spectra wouldn't show it as it stands. Members can differ in their site and coverage, and their own records have the known errors."], "members": [{"member": "bare C54-TiSi₂(001)", "note": "3d5/2 of I in HfI4, bonded to Hf, and to Ti of the surface; counted from free HfI4's I bonded to Hf; its sort is unchecked against measurements", "r²SCAN": -2.82, "RPBE": -2.79, "PBEsol": -2.68}, {"member": "bare CoSi₂(111), ending in a Si–Co–Si trilayer", "note": "3d5/2 of I in HfI4, bonded to Hf, and to Co and Si of the surface; counted from free HfI4's I bonded to Hf; its sort is unchecked against measurements", "r²SCAN": -1.23, "RPBE": -1.33, "PBEsol": -1.26}, {"member": "bare NiSi(010), in the setting Pnma, whose b is the shortest axis", "note": "3d5/2 of I in HfI4, bonded to Hf, and to Si of the surface; counted from free HfI4's I bonded to Hf; its own record has a doubt; its sort is unchecked against measurements", "r²SCAN": -2.12, "RPBE": -2.17, "PBEsol": -2.06}, {"member": "bare RuAl(110)", "note": "3d5/2 of I in HfI4, bonded to Hf, and to Al and 2 Ru of the surface; counted from free HfI4's I bonded to Hf; its own record has a doubt; its sort is unchecked against measurements", "r²SCAN": -1.68, "RPBE": -1.71, "PBEsol": -1.58}], "agreement": {"margin": 0.1, "all methods": {"on_each_member's_sign": {"agree": 4, "disagree": 0}, "on_each_pair's_order": {"agree": 6, "disagree": 0}}, "RPBE against r²SCAN": {"on_each_member's_sign": {"agree": 4, "disagree": 0}, "on_each_pair's_order": {"agree": 6, "disagree": 0}, "mean_difference": -0.0375, "mean_absolute_difference_as_percent_of_the_mean_size": 2.7, "mean_absolute_difference_in_changes_between_members_as_percent_of_their_mean_size": 7.9}, "PBEsol against r²SCAN": {"on_each_member's_sign": {"agree": 4, "disagree": 0}, "on_each_pair's_order": {"agree": 6, "disagree": 0}, "mean_difference": 0.0675, "mean_absolute_difference_as_percent_of_the_mean_size": 4.2, "mean_absolute_difference_in_changes_between_members_as_percent_of_their_mean_size": 10.6}}}, {"quantity": "shift from the substrate's own line, of a surface atom that the species has changed, in eV", "methods_and_checks": ["Plane-wave PAW DFT in VASP 6.6.1, as the difference of total energies with and without a core hole, corrected on a surface for the hole's periodic images. Each functional takes the same structure, which r²SCAN+rVV10 in our DFT code relaxed, mostly from a learned potential's proposal. Each element's binding energies are tied to one measured line, so the functionals' agreement on their size shows little, and it's their changes between members that test them. The runs have a frozen core, and on our test molecules r²SCAN's 2p shifts of Al, Si, P and S were on average 6 to 7% larger than all-electron PySCF's, by up to 0.6 eV, and some metals' were off by as large a share or more. A small shift whose initial- and final-state parts nearly cancel can be off by a larger one. A member with unlike atoms of an element gives the sort that its note names. Unless the quantity names an element, that atom can be of another element from one member to the next, as the one that binds comes first. Outside metals each face has its own zero, its vacuum level, so a change of binding energy between faces includes that of their potentials, and spectra wouldn't show it as it stands. Members can differ in their site and coverage, and their own records have the known errors."], "members": [{"member": "bare C54-TiSi₂(001)", "note": "2p3/2 of surface Ti bonded to 8 Si, and to I and Hf of the species; its sort is unchecked against measurements", "r²SCAN": 0.55, "RPBE": 0.5, "PBEsol": 0.5}, {"member": "bare CoSi₂(111), ending in a Si–Co–Si trilayer", "note": "2p3/2 of surface Si bonded to 3 Co and 2 Si, and to I and Hf of the species; its sort is unchecked against measurements", "r²SCAN": -0.32, "RPBE": -0.32, "PBEsol": -0.29}, {"member": "bare NiSi(010), in the setting Pnma, whose b is the shortest axis", "note": "2p3/2 of surface Ni bonded to 4 Si, and to I and Hf of the species; its own record has a doubt; its sort is unchecked against measurements", "r²SCAN": -0.64, "RPBE": -0.61, "PBEsol": -0.6}, {"member": "bare RuAl(110)", "note": "3d5/2 of surface Ru bonded to 6 Al and 4 Ru, and to Hf and I of the species; its own record has a doubt; its sort is unchecked against measurements", "r²SCAN": 0.36, "RPBE": 0.35, "PBEsol": 0.35}], "agreement": {"margin": 0.1, "all methods": {"on_each_member's_sign": {"agree": 4, "disagree": 0}, "on_each_pair's_order": {"agree": 6, "disagree": 0}}, "RPBE against r²SCAN": {"on_each_member's_sign": {"agree": 4, "disagree": 0}, "on_each_pair's_order": {"agree": 6, "disagree": 0}, "mean_difference": -0.0075, "mean_absolute_difference_as_percent_of_the_mean_size": 4.8, "mean_absolute_difference_in_changes_between_members_as_percent_of_their_mean_size": 5.9}, "PBEsol against r²SCAN": {"on_each_member's_sign": {"agree": 4, "disagree": 0}, "on_each_pair's_order": {"agree": 6, "disagree": 0}, "mean_difference": 0.0025, "mean_absolute_difference_as_percent_of_the_mean_size": 7.0, "mean_absolute_difference_in_changes_between_members_as_percent_of_their_mean_size": 7.3}}}]}